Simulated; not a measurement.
{"formula": "Cd4ZnO5", "space_group": "I4", "property": "Raman spectrum", "method": {"name": "harmonic modes at Γ, from force constants, Born charges and Raman tensors by perturbation theory in r²SCAN, with Placzek's formula for a powder's areas at 532 nm and 300 K, off resonance", "program": "The DFT code, with our own scripts for the modes, their symmetries and their areas", "known_error": "In our tests on 40 insulators, half of 110 measured Raman lines were met within 1.4%, and nine in ten within 7%."}, "notes": ["Strongest means of largest area. Widths aren't calculated, and a narrow line may stand taller.", "Only a few kinds of bond are examined in naming a mode's motion, so it may also stretch others.", "Stability away from Γ wasn't calculated.", "The remaining notes are on the crystal's structure and ground state.", "The gap of an oxide of Zn, Cd, In or tetravalent Sn in r²SCAN is often half the real one."], "caution": "Some of these results are doubtful; see the notes after them.", "structure": {"cell": {"a": 7.285, "c": 4.677}, "sites": [["Cd", "8c", 0.0985, 0.2977, 0], ["Zn", "2a", 0, 0, 0.4823], ["O", "2a", 0, 0, 0.0239], ["O", "8c", 0.0885, 0.2823, 0.5037]], "relaxed_in": "r²SCAN", "starting_structure": "a calculated one from the Alexandria database"}, "values": {"lines_allowed_by_symmetry": 20, "strongest_line_cm-1": null, "strongest_line_percent_of_area": null, "strongest_line_efficiency_1e-9_per_cm_per_sr": null, "total_efficiency_1e-9_per_cm_per_sr": null, "lines": [{"frequency_cm-1": 116, "symmetry": "A", "area_percent_of_strongest": null, "kinetic_energy_and_motion": "Cd 98%"}, {"frequency_cm-1": 118, "symmetry": "B", "area_percent_of_strongest": null, "kinetic_energy_and_motion": "Cd 95%"}, {"frequency_cm-1": 120, "symmetry": "E", "area_percent_of_strongest": null, "kinetic_energy_and_motion": "Cd 88%"}, {"frequency_cm-1": 123, "symmetry": "A", "area_percent_of_strongest": null, "kinetic_energy_and_motion": "Zn 81%; stretches Zn–O"}, {"frequency_cm-1": 124, "symmetry": "E", "area_percent_of_strongest": null, "kinetic_energy_and_motion": "Cd 83%"}, {"frequency_cm-1": 135, "symmetry": "B", "area_percent_of_strongest": null, "kinetic_energy_and_motion": "Cd 98%"}, {"frequency_cm-1": 155, "symmetry": "B", "area_percent_of_strongest": null, "kinetic_energy_and_motion": "Cd 98%"}, {"frequency_cm-1": 171, "symmetry": "A", "area_percent_of_strongest": null, "kinetic_energy_and_motion": "Cd 92%"}, {"frequency_cm-1": 182, "symmetry": "E", "area_percent_of_strongest": null, "kinetic_energy_and_motion": "Zn 66%, Cd 31%"}, {"frequency_cm-1": 200, "symmetry": "A", "area_percent_of_strongest": null, "kinetic_energy_and_motion": "O 80%, Cd 16%; stretches Zn–O and Cd–O"}, {"frequency_cm-1": 204, "symmetry": "B", "area_percent_of_strongest": null, "kinetic_energy_and_motion": "O 98%"}, {"frequency_cm-1": 235, "symmetry": "E", "area_percent_of_strongest": null, "kinetic_energy_and_motion": "O 86%; stretches Cd–O"}, {"frequency_cm-1": 314, "symmetry": "A", "area_percent_of_strongest": null, "kinetic_energy_and_motion": "O 95%; stretches Cd–O"}, {"frequency_cm-1": 344, "symmetry": "A", "area_percent_of_strongest": null, "kinetic_energy_and_motion": "O 96%; stretches Cd–O"}, {"frequency_cm-1": 356, "symmetry": "E", "area_percent_of_strongest": null, "kinetic_energy_and_motion": "O 97%; stretches Cd–O"}, {"frequency_cm-1": 360, "symmetry": "B", "area_percent_of_strongest": null, "kinetic_energy_and_motion": "O 95%; stretches Cd–O"}, {"frequency_cm-1": 365, "symmetry": "E", "area_percent_of_strongest": null, "kinetic_energy_and_motion": "O 96%; stretches Cd–O"}, {"frequency_cm-1": 389, "symmetry": "A", "area_percent_of_strongest": null, "kinetic_energy_and_motion": "O 100%; stretches Cd–O"}, {"frequency_cm-1": 432, "symmetry": "E", "area_percent_of_strongest": null, "kinetic_energy_and_motion": "O 98%; stretches Cd–O"}, {"frequency_cm-1": 446, "symmetry": "B", "area_percent_of_strongest": null, "kinetic_energy_and_motion": "O 98%; stretches Cd–O"}], "optical_modes_by_where_symmetry_allows_them": {"Raman": "6B", "Raman and infrared": "7A + 7E"}, "mean_electronic_permittivity": 5.69}, "ground_state": {"method": "r²SCAN", "program": "dft", "energy_above_hull_meV_per_atom": 51, "magnetic_order": "none"}, "notes_on_the_results": {"notes": ["In r²SCAN the crystal has almost no gap, so any laser would be in resonance. So the lines' areas are unsettled, and nothing that rests on them counts as a value.", "By the unsettled areas, the line of largest area, at 389 cm⁻¹ and of symmetry A, has an efficiency of 186 × 10⁻⁹ per cm and steradian, and 70% of the area of all the transverse lines. Together, they have 267 × 10⁻⁹ per cm and steradian.", "In the vibration at 389 cm⁻¹, with the largest move of an atom taken as 0.1 Å, the first-order changes of length include −0.03 to +0.09 Å for Zn–O (2.14 to 2.53 Å long, and changing most at 2.16) and −0.09 to +0.04 Å for Cd–O (2.29 to 2.45 Å long, and changing most at 2.45).", "For the three strongest lines by the unsettled areas, the sites with at least 15% of the kinetic energy are: O2 (98%) in the A line at 389 cm⁻¹; O2 (98%) in the B line at 446 cm⁻¹; Cd (98%) in the A line at 116 cm⁻¹. An element's sites are numbered in the structure's order.", "With a least direct gap of only 1.35 eV in r²SCAN, the Raman strengths are rough, and in our test a gap of 1.2 eV gave ZnO the wrong strongest line. They grow fast as a gap narrows, so any error in the gap shows in them, and a laser of 2.33 eV that is near the real gap, or above it, gives other strengths, by resonance.", "Polar modes are given at their transverse frequencies, with only the Raman area that is scattered within about 15 cm⁻¹ of those. Their longitudinal and oblique waves scatter at other frequencies, up to 493 cm⁻¹, and are left out of the lines, the total and the shares."]}, "run_times": {"this_property": ["r²SCAN DFPT Γ-point phonons, permittivity and Born charges with their ground state (10 atoms, 180 k-points, 640-point k-mesh for the density and further k-points of its own for the field's response): 1.9 min on 16 vCPUs (Intel Xeon).", "r²SCAN DFPT Raman tensors and χ⁽²⁾ with their ground state (10 atoms, 5×5×5 k-mesh, 9×9×9 k-mesh for the density and further k-points of its own for the field's response): 8.5 min on 16 vCPUs (Intel Xeon).", "Together these used 2.8 vCPU-hours."]}}